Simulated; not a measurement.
{"formula": "PmYNb2O8", "space_group": "I-4", "property": "band gap", "method": {"name": "HSE06, without phonons or spin–orbit coupling", "program": "our DFT code"}, "notes": ["HSE06's band edges were sought on its k-mesh, at points where the ground state's bands lie at or near their edges, and where its own levels pointed to a narrower gap. So a place that symmetry doesn't fix is usually taken from those bands, and is only rough.", "Real 4f levels can lie within the gap, and absorb light below it.", "Coordinates of k are in the reciprocal axes of the conventional cell.", "The remaining notes are on the crystal's structure and ground state.", "Pm is calculated as trivalent, with its 4f electrons held in the core, so their moment and levels are left out. Its PAW file is pslibrary's, regenerated with an added f projector that was set by agreement with VASP."], "values": {"band_gap_eV": 5.53, "gap_type": "indirect", "valence_top_at": "zone-boundary point k = (0, 0, 1)", "conduction_bottom_at": "near k = (0.55, 0.42, 0.04)", "least_direct_gap_eV": 5.63, "least_direct_gap_at": "zone-boundary point k = (0, 0, 1)"}, "structure": {"cell": {"a": 5.253, "c": 11.152}, "sites": [["Pm", "2a", 0, 0, 0], ["Y", "2c", 0, 0.5, 0.25], ["Nb", "2b", 0, 0, 0.5], ["Nb", "2d", 0, 0.5, 0.75], ["O", "8g", 0.1682, 0.249, 0.4099], ["O", "8g", 0.177, 0.7477, 0.837]], "relaxed_in": "r²SCAN", "starting_structure": "a calculated one from the Alexandria database"}, "ground_state": {"method": "r²SCAN", "program": "our DFT code", "energy_above_hull_meV_per_atom": 6, "band_gap_eV": 4.43, "magnetic_order_without_4f_moments": "none"}, "notes_on_the_results": {"on_the_method": {"known_error": "In our tests on 35 oxides of early transition metals to which it gave over 4 eV, HSE06's gap was always wider than the measured one, mostly an edge of absorption, by 1.0 eV on average."}}, "run_times": {"this_property": ["Our DFT code, HSE06 single point with band energies (12 atoms, 32 k-points, bands at 5 k-points): 60 s on 16 vCPUs (Intel Xeon)."]}}